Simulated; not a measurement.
{"formula": "Mn(PO4)F", "space_group": "P2_1/c", "property": "relaxed structure and formation energy", "method": {"name": "r²SCAN+U (U = 1.7 eV on Mn)", "program": "dft", "known_error": "On oxides and halides with a U in our tests, it missed measured formation enthalpies by 0.03 eV per atom and volumes by 1% on average. Its competing phases and elements may have used any of our builds. Put on one zero, their energies agreed within 0.13 meV per atom in nine of ten, but about one magnetic run in fifty ended in another state."}, "notes": ["The hull is built from a list of measured and predicted phases of these elements, in the same method. Most of those were relaxed by a learned potential and then loosely by DFT, which in a few left the potential's cell as it was.", "The energies of the metals with a U, and of O₂, F₂ and Cl₂, each have a shift that is fitted to measured formation enthalpies.", "In our tests on fluorides of Cr and Co, the method favoured the metal's higher valence by about 0.2 eV per metal atom, which bears on the energy above the hull.", "A label such as Mn1 counts that element's sites, in the structure's order.", "The formation energy is relative to Mn's fitted energy, black P (measured enthalpies usually start from red P or else from white P, which lies higher), O₂'s fitted energy and F₂'s fitted energy.", "In our tests on oxides, the gap in r²SCAN with a U missed measured ones by 0.5 eV on average, and was about as often too wide as too narrow.", "r²SCAN+U can choose the wrong magnetic order, or give one to a crystal that really has none."], "structure": {"cell": {"a": 12.415, "b": 4.828, "c": 12.282, "beta": 119.23}, "sites": [["Mn", "4e", 0.0687, 0.2424, 0.1898], ["Mn", "4e", 0.4346, 0.7213, 0.1219], ["P", "4e", 0.1581, 0.7427, 0.0885], ["P", "4e", 0.3432, 0.2155, 0.9311], ["O", "4e", 0.0814, 0.6676, 0.4525], ["O", "4e", 0.1313, 0.5887, 0.6787], ["O", "4e", 0.1319, 0.0652, 0.6028], ["O", "4e", 0.2057, 0.3151, 0.342], ["O", "4e", 0.2937, 0.6992, 0.6317], ["O", "4e", 0.387, 0.5833, 0.478], ["O", "4e", 0.3629, 0.1026, 0.5419], ["O", "4e", 0.4104, 0.1627, 0.3656], ["F", "4e", -0.0067, 0.5589, 0.2127], ["F", "4e", 0.5065, 0.0393, 0.2208]], "relaxed_in": "r²SCAN+U (U = 1.7 eV on Mn)", "before_relaxation": {"source": "a calculated one from the Materials Project", "space_group": "P2_1/c", "cell": {"a": 12.702, "b": 4.97, "c": 12.79, "beta": 119.88}, "sites": [["Mn", "4e", 0.0672, 0.2263, 0.1884], ["Mn", "4e", 0.433, 0.7273, 0.1214], ["P", "4e", 0.1559, 0.7182, 0.0866], ["P", "4e", 0.3441, 0.2224, 0.9323], ["O", "4e", 0.0899, 0.7126, 0.4511], ["O", "4e", 0.1131, 0.6115, 0.659], ["O", "4e", 0.1353, 0.0828, 0.6081], ["O", "4e", 0.2077, 0.2405, 0.3453], ["O", "4e", 0.2912, 0.7275, 0.6361], ["O", "4e", 0.3696, 0.5781, 0.4741], ["O", "4e", 0.3792, 0.1084, 0.5462], ["O", "4e", 0.4115, 0.1934, 0.3653], ["F", "4e", 0.0116, 0.5384, 0.2321], ["F", "4e", 0.4976, 0.0383, 0.2219]]}}, "values": {"formation_energy_eV_per_atom": -2.237, "energy_above_hull_meV_per_atom": 31, "band_gap_eV": 1.24, "gap_is_direct": true, "least_direct_gap_eV": 1.24, "density_g_per_cm3": 3.49, "volume_Å3_per_atom": 11.47, "magnetic_order": "ferromagnetic", "kind_of_order_is_decided_in_this_method": true, "net_moment_μB_per_formula_unit": 3.0, "dimensions_of_bonding": 3, "is_polar": false, "nearest_neighbours_Å": {"P–O": 1.52, "Mn–O": 1.81, "Mn–F": 1.88}, "neighbours": {"Mn1 and Mn2": "4 O at 1.81 to 1.88 Å and 2 F at 1.88 to 1.93 Å [MnO₄F₂ octahedron, angles 84 to 97°]", "P1 and P2": "4 O at 1.52 to 1.55 Å", "O1, O2, O3, O4, O5, O6, O7 and O8": "1 P at 1.52 to 1.55 Å and 1 Mn at 1.81 to 1.88 Å (P–O–Mn 134 to 150°)", "F1 and F2": "2 Mn at 1.88 to 1.93 Å (148° apart)"}, "shortest_distances_of_other_pairs_Å": {"Mn–Mn": 3.66}, "lowest_mixture_of_other_formulas": [{"formula": "MnP2O7", "space_group": "P-1", "share_of_atoms": 0.476, "formation_energy_eV_per_atom": -2.249, "structure_is_from": "the Materials Project"}, {"formula": "MnPO4", "space_group": "P2_1/c", "share_of_atoms": 0.286, "formation_energy_eV_per_atom": -2.34, "structure_is_by_analogy": true}, {"formula": "MnF3", "space_group": "C2/c", "share_of_atoms": 0.191, "formation_energy_eV_per_atom": -2.774, "structure_is_from": "the Materials Project"}, {"formula": "O2", "share_of_atoms": 0.048}], "energy_above_that_mixture_meV_per_atom": 31}, "notes_on_the_results": {"notes": ["DFT reaches this structure both by itself and after a learned potential has taken the relaxation's first steps. No distortion of lower symmetry was looked for, except any that an order of spins or orbitals brings, so the crystal may be unstable against one.", "Through its 4 O and 2 F, each Mn shares corners with 2 Mn (Mn–F–Mn 148°) and 4 P. Through its 4 O, each P shares corners with 4 Mn.", "Another structure of this formula, one from the Materials Project in space group P-1, lies 1 meV per atom below the crystal, which counts as a tie, and its volume is about 3% smaller.", "Occupations of the d shells' natural orbitals, out of 1 for each spin, with U = 1.7 eV on Mn: Mn1, majority 0.99 × 3, 0.45, 0.43 and minority 0.30, 0.28, 0.15, 0.14, 0.12; Mn2, majority 0.99 × 3, 0.46, 0.43 and minority 0.30, 0.28, 0.14 × 2, 0.12.", "The band gap is direct, at Γ. Both edges of the gap belong to the majority spin."]}, "run_times": {"relaxation_and_ground_state": ["The learned potential PET-OMat, first guess at the structure, which DFT may not use (56 atoms): 19 s on 4 vCPUs (AMD EPYC).", "r²SCAN+U single point, 62 runs: from 10 s (56 atoms, 16 k-points, light settings) to 2.2 min (56 atoms, 72 k-points, spin-polarised) on 16 vCPUs, summing to 38 min.", "r²SCAN+U relaxation, 2 runs (56 atoms, spin-polarised, 7 steps): 49 s (15 k-points) and 1.9 min (32 k-points) on 16 vCPUs (Intel Xeon).", "r²SCAN+U single point with band energies, 3 runs (56 atoms, 72 k-points, spin-polarised): from 61 s (bands at 15 k-points) to 1.9 min (bands at 20 k-points) on 16 vCPUs (Intel Xeon), summing to 4.6 min.", "Together these used 12 vCPU-hours."]}}